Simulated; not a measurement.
{"series": "The cleavage of MnP-type crystals on (1 0 1)", "what_changes": "the crystal", "about": "These values are gathered from the members' own records, and the series may have further members that aren't given here. A pair of members is compared in the methods that have both. The methods disagree on it if two put it in opposite orders, each by more than any stated margin, and it's otherwise too close to tell if one is within that margin. Signs are counted likewise. A percentage is null where the mean size is within the margin. Agreement between methods doesn't show that they're right.", "quantities": [{"quantity": "the lowest relaxed work of separation, in J/m²", "methods_and_checks": ["The work of separation is the energy to part the crystal at a cut, per unit area, and so is the sum of the two new faces' energies. The rigid one moves the two sides apart with no atom relaxed, and the traction is its slope with the opening. r²SCAN relaxed a member in VASP 6.6.1 (a patched build), and any other functional is a single point on its structures, strained to its own lattice but for HSE06 and r²SCAN+rVV10. The main method missed its check against published measurements, most of them taken from abstracts or at second hand: Griffith's toughness was off by 64% (1.3 MPa√m) at the median of 12 measured planes of metallic crystals, and too low in 9, as plastic flow adds to the real one, and the order was right in 60% of the pairs whose measurements differ by over 30%. The plane of lowest toughness was one that is seen to cleave most readily in 36 of 47 crystals."], "members": [{"member": "NiSi", "note": "No wider cell was searched.", "r2SCAN": 3.76, "PBEsol": 4.04, "RPBE": 3.0, "r2SCAN+rVV10": 4.3}, {"member": "NiGe", "r2SCAN": 2.91, "PBEsol": 3.1, "RPBE": 2.16, "r2SCAN+rVV10": 3.48}, {"member": "PdSi", "r2SCAN": 2.68, "PBEsol": 2.92, "RPBE": 2.05, "r2SCAN+rVV10": 3.2}, {"member": "PdGe", "r2SCAN": 2.18, "PBEsol": 2.37, "RPBE": 1.501, "r2SCAN+rVV10": 2.7}, {"member": "IrSi", "r2SCAN": 4.0, "PBEsol": 4.12, "RPBE": 3.3, "r2SCAN+rVV10": 4.6}, {"member": "PtSi", "note": "In r²SCAN this structure is unstable, or nearly so, even with no load: its lowest phonon is 0.87i THz at Γ, and its stiffness's least eigenvalue 54 GPa. So the values are those of a crystal that may distort only as far as its cell and symmetry allow. The real crystal is stable. ", "r2SCAN": 2.77, "PBEsol": 2.96, "RPBE": 2.17, "r2SCAN+rVV10": 3.33}, {"member": "PtGe", "r2SCAN": 2.29, "PBEsol": 2.47, "RPBE": 1.659, "r2SCAN+rVV10": 2.87}], "agreement": {"margin": 0.03, "all methods": {"on_each_member's_sign": {"agree": 7, "disagree": 0}, "on_each_pair's_order": {"agree": 20, "disagree": 0, "too_close_to_tell": 1}}, "PBEsol against r2SCAN": {"on_each_member's_sign": {"agree": 7, "disagree": 0}, "on_each_pair's_order": {"agree": 21, "disagree": 0}, "mean_difference": 0.199, "mean_absolute_difference_as_percent_of_the_mean_size": 6.8, "mean_absolute_difference_in_changes_between_members_as_percent_of_their_mean_size": 7.0}, "RPBE against r2SCAN": {"on_each_member's_sign": {"agree": 7, "disagree": 0}, "on_each_pair's_order": {"agree": 20, "disagree": 0, "too_close_to_tell": 1}, "mean_difference": -0.679, "mean_absolute_difference_as_percent_of_the_mean_size": 23.1, "mean_absolute_difference_in_changes_between_members_as_percent_of_their_mean_size": 9.1}, "r2SCAN+rVV10 against r2SCAN": {"on_each_member's_sign": {"agree": 7, "disagree": 0}, "on_each_pair's_order": {"agree": 21, "disagree": 0}, "mean_difference": 0.556, "mean_absolute_difference_as_percent_of_the_mean_size": 18.9, "mean_absolute_difference_in_changes_between_members_as_percent_of_their_mean_size": 4.5}}}, {"quantity": "the rigid work of separation, in J/m²", "methods_and_checks": ["The work of separation is the energy to part the crystal at a cut, per unit area, and so is the sum of the two new faces' energies. The rigid one moves the two sides apart with no atom relaxed, and the traction is its slope with the opening. r²SCAN relaxed a member in VASP 6.6.1 (a patched build), and any other functional is a single point on its structures, strained to its own lattice but for HSE06 and r²SCAN+rVV10. The main method missed its check against published measurements, most of them taken from abstracts or at second hand: Griffith's toughness was off by 64% (1.3 MPa√m) at the median of 12 measured planes of metallic crystals, and too low in 9, as plastic flow adds to the real one, and the order was right in 60% of the pairs whose measurements differ by over 30%. The plane of lowest toughness was one that is seen to cleave most readily in 36 of 47 crystals."], "members": [{"member": "NiSi", "note": "No wider cell was searched.", "r2SCAN": 4.15, "PBEsol": 4.37, "RPBE": 3.39, "r2SCAN+rVV10": 4.7}, {"member": "NiGe", "r2SCAN": 3.18, "PBEsol": 3.36, "RPBE": 2.4, "r2SCAN+rVV10": 3.75}, {"member": "PdSi", "r2SCAN": 3.25, "PBEsol": 3.46, "RPBE": 2.58, "r2SCAN+rVV10": 3.78}, {"member": "PdGe", "r2SCAN": 2.56, "PBEsol": 2.75, "RPBE": 1.851, "r2SCAN+rVV10": 3.1}, {"member": "IrSi", "r2SCAN": 4.76, "PBEsol": 4.87, "RPBE": 3.98, "r2SCAN+rVV10": 5.37}, {"member": "PtSi", "note": "In r²SCAN this structure is unstable, or nearly so, even with no load: its lowest phonon is 0.87i THz at Γ, and its stiffness's least eigenvalue 54 GPa. So the values are those of a crystal that may distort only as far as its cell and symmetry allow. The real crystal is stable. ", "r2SCAN": 3.26, "PBEsol": 3.44, "RPBE": 2.62, "r2SCAN+rVV10": 3.83}, {"member": "PtGe", "r2SCAN": 2.59, "PBEsol": 2.75, "RPBE": 1.896, "r2SCAN+rVV10": 3.17}], "agreement": {"margin": 0.03, "all methods": {"on_each_member's_sign": {"agree": 7, "disagree": 0}, "on_each_pair's_order": {"agree": 18, "disagree": 0, "too_close_to_tell": 3}}, "PBEsol against r2SCAN": {"on_each_member's_sign": {"agree": 7, "disagree": 0}, "on_each_pair's_order": {"agree": 19, "disagree": 0, "too_close_to_tell": 2}, "mean_difference": 0.179, "mean_absolute_difference_as_percent_of_the_mean_size": 5.3, "mean_absolute_difference_in_changes_between_members_as_percent_of_their_mean_size": 4.5}, "RPBE against r2SCAN": {"on_each_member's_sign": {"agree": 7, "disagree": 0}, "on_each_pair's_order": {"agree": 19, "disagree": 0, "too_close_to_tell": 2}, "mean_difference": -0.719, "mean_absolute_difference_as_percent_of_the_mean_size": 21.2, "mean_absolute_difference_in_changes_between_members_as_percent_of_their_mean_size": 7.2}, "r2SCAN+rVV10 against r2SCAN": {"on_each_member's_sign": {"agree": 7, "disagree": 0}, "on_each_pair's_order": {"agree": 18, "disagree": 0, "too_close_to_tell": 3}, "mean_difference": 0.564, "mean_absolute_difference_as_percent_of_the_mean_size": 16.6, "mean_absolute_difference_in_changes_between_members_as_percent_of_their_mean_size": 3.5}}}, {"quantity": "the peak of the rigid traction, in GPa", "methods_and_checks": ["The work of separation is the energy to part the crystal at a cut, per unit area, and so is the sum of the two new faces' energies. The rigid one moves the two sides apart with no atom relaxed, and the traction is its slope with the opening. r²SCAN relaxed a member in VASP 6.6.1 (a patched build), and any other functional is a single point on its structures, strained to its own lattice but for HSE06 and r²SCAN+rVV10. The main method missed its check against published measurements, most of them taken from abstracts or at second hand: Griffith's toughness was off by 64% (1.3 MPa√m) at the median of 12 measured planes of metallic crystals, and too low in 9, as plastic flow adds to the real one, and the order was right in 60% of the pairs whose measurements differ by over 30%. The plane of lowest toughness was one that is seen to cleave most readily in 36 of 47 crystals."], "members": [{"member": "NiSi", "note": "No wider cell was searched.", "r2SCAN": 32.1, "PBEsol": 32.7, "RPBE": 27.6, "r2SCAN+rVV10": 33.3}, {"member": "NiGe", "r2SCAN": 24.2, "PBEsol": 24.7, "RPBE": 19.3, "r2SCAN+rVV10": 25.8}, {"member": "PdSi", "r2SCAN": 24.9, "PBEsol": 26.2, "RPBE": 21.2, "r2SCAN+rVV10": 26.0}, {"member": "PdGe", "r2SCAN": 18.5, "PBEsol": 20.0, "RPBE": 14.7, "r2SCAN+rVV10": 20.1}, {"member": "IrSi", "r2SCAN": 36.6, "PBEsol": 36.6, "RPBE": 32.1, "r2SCAN+rVV10": 37.9}, {"member": "PtSi", "note": "In r²SCAN this structure is unstable, or nearly so, even with no load: its lowest phonon is 0.87i THz at Γ, and its stiffness's least eigenvalue 54 GPa. So the values are those of a crystal that may distort only as far as its cell and symmetry allow. The real crystal is stable. ", "r2SCAN": 27.8, "PBEsol": 28.4, "RPBE": 24.1, "r2SCAN+rVV10": 29.1}, {"member": "PtGe", "r2SCAN": 21.0, "PBEsol": 21.6, "RPBE": 16.8, "r2SCAN+rVV10": 22.7}], "agreement": {"margin": 0.3, "all methods": {"on_each_member's_sign": {"agree": 7, "disagree": 0}, "on_each_pair's_order": {"agree": 20, "disagree": 0, "too_close_to_tell": 1}}, "PBEsol against r2SCAN": {"on_each_member's_sign": {"agree": 7, "disagree": 0}, "on_each_pair's_order": {"agree": 21, "disagree": 0}, "mean_difference": 0.729, "mean_absolute_difference_as_percent_of_the_mean_size": 2.8, "mean_absolute_difference_in_changes_between_members_as_percent_of_their_mean_size": 7.6}, "RPBE against r2SCAN": {"on_each_member's_sign": {"agree": 7, "disagree": 0}, "on_each_pair's_order": {"agree": 21, "disagree": 0}, "mean_difference": -4.19, "mean_absolute_difference_as_percent_of_the_mean_size": 15.8, "mean_absolute_difference_in_changes_between_members_as_percent_of_their_mean_size": 7.4}, "r2SCAN+rVV10 against r2SCAN": {"on_each_member's_sign": {"agree": 7, "disagree": 0}, "on_each_pair's_order": {"agree": 20, "disagree": 0, "too_close_to_tell": 1}, "mean_difference": 1.4, "mean_absolute_difference_as_percent_of_the_mean_size": 5.3, "mean_absolute_difference_in_changes_between_members_as_percent_of_their_mean_size": 3.6}}}, {"quantity": "Griffith's toughness at its least, in MPa√m", "methods_and_checks": ["The work of separation is the energy to part the crystal at a cut, per unit area, and so is the sum of the two new faces' energies. The rigid one moves the two sides apart with no atom relaxed, and the traction is its slope with the opening. r²SCAN relaxed a member in VASP 6.6.1 (a patched build), and any other functional is a single point on its structures, strained to its own lattice but for HSE06 and r²SCAN+rVV10. The main method missed its check against published measurements, most of them taken from abstracts or at second hand: Griffith's toughness was off by 64% (1.3 MPa√m) at the median of 12 measured planes of metallic crystals, and too low in 9, as plastic flow adds to the real one, and the order was right in 60% of the pairs whose measurements differ by over 30%. The plane of lowest toughness was one that is seen to cleave most readily in 36 of 47 crystals."], "members": [{"member": "NiSi", "note": "No wider cell was searched.", "r2SCAN": 0.99}, {"member": "NiGe", "r2SCAN": 0.79}, {"member": "PdSi", "r2SCAN": 0.74}, {"member": "PdGe", "r2SCAN": 0.61}, {"member": "IrSi", "r2SCAN": 1.07}, {"member": "PtGe", "r2SCAN": 0.67}]}]}